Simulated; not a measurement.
{"formula": "Zr4N3", "space_group": "C2/m", "property": "relaxed structure and formation energy", "method": {"name": "r²SCAN", "program": "dft", "known_error": "On compounds other than oxides and halides in our tests, it missed measured formation enthalpies by 0.06 eV per atom and volumes by 1.6% on average. Its competing phases and elements may have used any of our builds. Put on one zero, their energies agreed within 0.13 meV per atom in nine of ten, but about one magnetic run in fifty ended in another state."}, "notes": ["A learned potential took the relaxation's first steps, and DFT finished it. No distortion of lower symmetry was looked for, except any that an order of spins or orbitals brings, so the crystal may be unstable against one.", "The hull is built from a list of measured and predicted phases of these elements, in the same method. Most of those were relaxed by a learned potential and then loosely by DFT, which in a few left the potential's cell as it was.", "In our tests the cohesive energies of 22 transition metals missed by 0.4 eV per atom on average, and a compound carries its elements' errors in proportion.", "The states at the Fermi level are averaged over about 0.1 eV.", "A label such as Zr1 counts that element's sites, in the structure's order.", "The formation energy is relative to ω-Zr (lower in r²SCAN than its usual form) and N₂ molecules.", "Our list of phases has no other structure of this formula, so none was compared."], "structure": {"cell": {"a": 10.785, "b": 3.262, "c": 5.615, "beta": 100.8}, "sites": [["Zr", "4i", 0.132, 0, 0.3681], ["Zr", "4i", 0.3735, 0, 0.1187], ["N", "2a", 0, 0, 0], ["N", "4i", 0.249, 0, 0.7534]], "relaxed_in": "r²SCAN", "before_relaxation": {"source": "a calculated one from the Open Quantum Materials Database", "space_group": "C2/m", "cell": {"a": 10.801, "b": 3.266, "c": 5.633, "beta": 100.69}, "sites": [["Zr", "4i", 0.1318, 0, 0.3682], ["Zr", "4i", 0.3731, 0, 0.1173], ["N", "2a", 0, 0, 0], ["N", "4i", 0.2489, 0, 0.7511]]}}, "values": {"formation_energy_eV_per_atom": -1.706, "energy_above_hull_meV_per_atom": 1, "cohesive_energy_eV_per_atom": 7.01, "band_gap_eV": 0.0, "states_at_fermi_level_per_eV_per_atom": 0.36, "unenhanced_sommerfeld_coefficient_mJ_per_K2_per_mol_of_atoms": 0.85, "density_g_per_cm3": 6.97, "volume_Å3_per_atom": 13.86, "magnetic_order": "none", "dimensions_of_bonding": 3, "is_polar": false, "nearest_neighbours_Å": {"Zr–N": 2.23}, "neighbours": {"Zr1": "4 N (2 at 2.26, 1 at 2.28 and 1 at 2.29 Å) and 12 Zr at 3.15 to 3.45 Å", "Zr2": "5 N (1 at 2.23 and 4 at 2.30 Å) and 12 Zr at 3.17 to 3.32 Å", "N1": "6 Zr (2 at 2.28 and 4 at 2.30 Å)", "N2": "6 Zr at 2.23 to 2.30 Å"}, "lowest_mixture_of_other_formulas": [{"formula": "ZrN", "space_group": "P6_3/mmc", "share_of_atoms": 0.571, "formation_energy_eV_per_atom": -1.953, "structure_is_from": "our own calculations"}, {"formula": "Zr2N", "space_group": "P4_2/mnm", "share_of_atoms": 0.429, "formation_energy_eV_per_atom": -1.38, "structure_is_from": "the Materials Project"}], "energy_above_that_mixture_meV_per_atom": 1}, "notes_on_the_results": {"notes": ["Through its 4 N, Zr1 shares edges with 5 Zr, and corners with 10 Zr (Zr–N–Zr 92 to 180°). Through its 5 N, Zr2 shares edges with 8 Zr, and corners with 9 Zr (Zr–N–Zr 92 to 180°).", "The ZrN in the mixture lies 16 meV per atom below a measured form, which is in space group Fm-3m (COD 1538058).", "The relaxed crystal is itself among the listed phases, one from OQMD.", "No lower state came from starting with parallel or opposed spins."]}, "run_times": {"relaxation_and_ground_state": ["The learned potential PET-MAD, first guess at the structure, which DFT may not use (7 atoms): 10 s on 4 vCPUs (Intel Xeon).", "r²SCAN single point, 6 runs (7 atoms): from 9 s (384 k-points, light settings) to 21 s (384 k-points, spin-polarised, light settings) on 4 vCPUs, summing to 93 s.", "r²SCAN single point, 5 runs: from 6 s (7 atoms, 972 k-points) to 12 s (14 atoms, 192 k-points, spin-polarised, light settings) on 16 vCPUs (AMD EPYC), summing to 48 s.", "r²SCAN relaxation, 2 runs (7 atoms): 8 s (432 k-points, 6 steps) and 11 s (972 k-points, 4 steps) on 16 vCPUs (AMD EPYC).", "r²SCAN single point with band energies (7 atoms, 432 k-points, bands at 551 k-points): 8 s on 16 vCPUs (AMD EPYC).", "Together these used 27 vCPU-minutes."]}}